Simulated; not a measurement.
{"step": "Al(CH3)3* → Al(CH3)2* + CH3*", "face": "RhAl(110)", "about": "Part of a network of reactions for the thermal atomic layer deposition of RhAl on itself. The slab was cut from the crystal at rev-vdW-DF2's lattice (a = 2.990 Å), and is 6.4 Å thick, with its lowest 50% of atoms held and Al and Rh outermost. In rev-vdW-DF2 it had the lowest surface energy of 8 endings of 5 low-index faces that aren't polar, each in its smallest cell, at chemical potentials midway between those of the film's equilibria with its two neighbouring solids. In rev-vdW-DF2's tests of this slab with Cl, CO and an adatom, a finer k-mesh than the energies' moved an energy of adsorption by up to 0.04 eV (2.3%), a wider cell (where the site was the same) by 0.009 eV (0.5%), and more held layers by 0.06 eV (3.7%), where the percentages are of those energies' mean size.", "method": "Plane-wave PAW DFT in our DFT code. rev-vdW-DF2 made the structures and vibrations, from starts that learned potentials proposed, and r²SCAN+rVV10, optB88-vdW and RPBE are single points on those structures. optB88-vdW is close kin to rev-vdW-DF2, so their agreement shows little, and RPBE has no dispersion, so it binds large fragments too weakly. A star marks what is adsorbed. Each fragment is alone in its cell on a clean face, where a film that grows is crowded and rough. Energies are electronic, with no zero-point energy unless they say so. The slab is Al32Rh32, with its lowest 32 atoms held, in a cell of 1.01 nm² by 25 Å, with a dipole correction. Its k-mesh is 2×2 shifted for structures and 3×3 for energies, which are extrapolated from a Gaussian smearing of 0.2 eV. Each energy had a search for lower electronic states. rev-vdW-DF2's also tested for a magnet, and the other methods have spin only where it found one. Wavenumbers are with the slab held still, so by the reduced mass the stretch of a bond to one of its atoms is too low, by up to about half where that atom is much the lighter. Reactants and products are each at their lowest found, and apart, from runs that aren't among those timed here. For a metal complex that any cycle doses, a whole silane, H2, O2, O3 and N2O, that is only among the forms in which it lands from the gas. Free molecules and solids were relaxed in rev-vdW-DF2 too, in cells and meshes of their own, and each method has one cutoff for them and the slab. Atoms count as bonded within 1.22 times the sum of their covalent radii plus 0.1 Å, and hollows of different stacking aren't told apart.", "search": "The learned potential PET-MAD began 18 scans and 40 guesses with the bonds half made, and refined the lowest, which it also tried at 24 other places. Another learned potential climbed from 32 copies of the lowest tops. DFT tried 3 of the lowest paths, and a lower one may exist. Moves between sites and conformers are taken to be faster than the step. One calculator jumped between all these structures, which is the likely cause of any warning on its trajectory's energy.", "known_errors": ["Against 15 barriers of small molecules on Ru, Rh, Ir and NiAl, derived from measurements (three are those of functionals that match molecular beams, one of them RPBE), the mean absolute error was 0.41 eV (46% of the mean size) in rev-vdW-DF2, 0.50 (55%) in r²SCAN+rVV10, 0.35 (39%) in optB88-vdW and 0.16 (18%) in RPBE. On average rev-vdW-DF2 put the 7 from the gas 0.56 eV (77%) too low, the 5 splittings on the surface 0.29 eV (31%) too low and the 3 recombinations 0.28 eV (22%) too high. In rev-vdW-DF2, 29 differences between them of over 0.2 eV (0.87 on average) were 58% off, and 86% had the right sign. So rev-vdW-DF2 missed our pass mark (0.2 eV and 25%, with differences under 50% off and 85% right in sign). RPBE met it. Trends between faces are barely tested. No measured case had a halogen, a precursor or a large ligand, or was on Mo or a silicide.", "In all 26 whole reactions that were checked against tabulated enthalpies (of metal halides, carbonyls and RuO₄), all four methods put the way from the gaseous precursor to the film too far uphill, by a mean 1.6 to 1.9 eV a molecule (47% to 57% of the mean size). Their spread doesn't show this error, and how it's shared among the steps is unknown.", "A random 162 steps were searched again on PET-MAD alone, about three times as hard and from another seed. In rev-vdW-DF2 its top was over 0.1 eV lower (about 14% of a typical barrier) in 24, and that much higher in 11. Only 10 of the lower ones were converged saddles that lead to the products, and those were at most 0.5 eV lower.", "As a test of the program alone, VASP made r²SCAN+rVV10 single points on the same structures for 1099 steps of smaller fragments without spin. Its barriers differed from our DFT code's by a mean 0.004 eV (0.6% of their mean size), and by at most 0.03."], "outcome": "The top is a saddle that was converged on DFT's forces, with a negative curvature along its mode. DFT relaxations from its two sides gave the structures before and after it. Those could stop at 0.05 eV/Å, so either may be a shelf and no true minimum. The Al–C distance is already 2.81 Å in the minimum before this saddle, which is past what counts as a bond. DFT also followed that first stretch, and its top lies 0.01 eV lower in rev-vdW-DF2, though that is no converged saddle.", "top_above_the_reactants_eV": {"rev-vdW-DF2": 0.0, "r²SCAN+rVV10": -0.03, "optB88-vdW": 0.03, "RPBE": 0.02, "range": "0.06 eV, of values near zero (0.06 eV without RPBE)"}, "top_above_the_free_molecule_eV": {"rev-vdW-DF2": -1.47, "r²SCAN+rVV10": -1.7, "optB88-vdW": -1.39, "RPBE": -0.4, "range": "1.30 eV, 105% of their mean size (0.31 eV without RPBE)", "signs": "agree"}, "reaction_energy_eV": {"rev-vdW-DF2": -0.13, "r²SCAN+rVV10": -0.29, "optB88-vdW": -0.01, "RPBE": -0.05, "range": "0.28 eV, 233% of their mean size (0.28 eV without RPBE)", "signs": "too near zero to tell"}, "rates": {"about": "By transition-state theory, at kT/h over the highest in free energy of the top and the two sides, with no tunnelling, diffusion or count of equivalent paths. Where two fragments meet, a constant is per site, and is to be multiplied by both coverages. The adsorbate's atoms vibrate harmonically on a rigid slab, with imaginary modes and those under 50 cm⁻¹ raised to that, which understates the entropy of what is loosely bound.", "°C": [200, 300, 400], "forward": {"rev-vdW-DF2_zero_point_change_to_the_top_eV": -0.04, "rev-vdW-DF2_prefactor_over_the_top_at_300_°C_per_s": "5.5e+12", "log10_rate_constant_per_s": {"rev-vdW-DF2": [13.0, 13.1, 13.1], "r²SCAN+rVV10": [13.0, 13.1, 13.1], "optB88-vdW": [12.8, 12.8, 12.8], "RPBE": [12.9, 12.9, 12.9], "range": [0.2, 0.3, 0.3], "range_without_RPBE": [0.2, 0.3, 0.3]}}, "backward": {"rev-vdW-DF2_zero_point_change_to_the_top_eV": -0.02, "rev-vdW-DF2_prefactor_over_the_top_at_300_°C_per_s": "8.5e+12", "log10_rate_constant_per_s": {"rev-vdW-DF2": [11.5, 11.9, 12.1], "r²SCAN+rVV10": [9.8, 10.5, 11.0], "optB88-vdW": [12.6, 12.7, 12.7], "RPBE": [12.4, 12.5, 12.6], "range": [2.8, 2.2, 1.7], "range_without_RPBE": [2.8, 2.2, 1.7]}}, "from_the_gas": {"about": "Of an ideal gas that is trapped at every collision, and then either leaves or takes this step, on 15 sites a nm².", "collisions_per_site_and_s_at_10_Pa": [9500.0, 8600.0, 8000.0], "log10_chance_per_collision": {"rev-vdW-DF2": [0.0, 0.0, 0.0], "r²SCAN+rVV10": [0.0, 0.0, 0.0], "optB88-vdW": [0.0, 0.0, 0.0], "RPBE": [-1.2, -1.8, -2.2], "range": [1.2, 1.8, 2.2], "range_without_RPBE": [0.0, 0.0, 0.0]}}}, "in_rev-vdW-DF2": {"apart": {"Al(CH3)3*": "Al to 2 Al and 2 Rh; C to 1 Rh", "Al(CH3)2*": "Al to 2 Al and 2 Rh; C to 1 Rh", "CH3*": "C to 1 Al and 2 Rh"}, "along_the_path": {"before": {"eV_against_the_top_on_the_structures_mesh": -0.01, "parting_Al1–C10_Å": 2.81, "bonded": "Al to 2 Al and 2 Rh; C to 1 Rh"}, "top": {"eV_against_the_top_on_the_structures_mesh": 0.0, "parting_Al1–C10_Å": 3.1, "bonded": "Al to 2 Al and 2 Rh; C to 1 Rh"}, "after": {"eV_against_the_top_on_the_structures_mesh": -0.04, "parting_Al1–C10_Å": 3.7, "bonded": "Al to 2 Al and 2 Rh; C to 1 Al and 2 Rh"}}, "at_the_top": {"bonds_to_the_slab_Å": {"Al1–Rh(s)": [2.54, 2.77], "Al1–Al(s)": [3.01, 3.01], "C10–Rh(s)": [2.26]}, "own_bonds_Å": {"Al1–C2": 1.99, "Al1–C6": 1.99}, "bader_charge_e": 0.22, "bader_charges_e": {"Al1": 2.04, "C2": -0.71, "C6": -0.71, "C10": -0.36}, "work_function_eV": {"clean": 5.05, "with_it": 4.85}, "d_band_centre_of_the_bonded_atoms_when_clean_eV": -1.61, "largest_move_of_a_slab_atom_Å": 0.2, "wavenumbers_cm-1": "33i 45 75 79 93 105 139 145 153 158 231 336 342 550 555 570 581 629 633 697 703 1171 1178 1219 1308 1382 1383 1390 1394 1410 2572 2902 2905 2918 2969 2974 2979 2981 2982", "structure_Å": "Al1 0.00 0.00 2.08; C2 -1.32 1.00 3.18; H3 -1.92 1.78 2.68; H4 -2.04 0.28 3.60; H5 -0.80 1.48 4.04; C6 1.38 -0.87 3.22; H7 2.23 -1.35 2.72; H8 0.87 -1.66 3.81; H9 1.79 -0.15 3.94; C10 1.44 2.74 1.82; H11 0.57 3.24 2.29; H12 1.79 1.96 2.52; H13 2.28 3.50 1.88; Al(s) 1.88 -1.06 -0.02; Al(s) -1.61 1.42 -0.03; Rh(s) 1.07 1.46 -0.01; Rh(s) -0.71 -1.01 -0.14"}}, "run_times": ["a search for a fragment's poses with the learned potential PET-MAD (77 atoms): 638 s on 16 vCPUs (Intel Xeon).", "a search for a step's saddles with the learned potential PET-MAD (77 atoms): 667 s on 16 vCPUs (AMD EPYC).", "rev-vdW-DF2 search for a saddle and its ends in our DFT code, with the learned potential PET-MAD choosing the steps, 3 runs (77 atoms): 248 to 613 s each on 16 vCPUs (AMD EPYC, Intel Xeon).", "rev-vdW-DF2 relaxation of a slab in our DFT code (64 atoms): 21 s on 16 vCPUs (AMD EPYC).", "rev-vdW-DF2 single point on a slab in our DFT code, with a search for lower electronic states, 3 runs (64 to 77 atoms): 12 to 160 s each on 16 vCPUs (AMD EPYC).", "r²SCAN+rVV10 single point on a slab in our DFT code, with a search for lower electronic states, 2 runs (64 to 77 atoms): 72 to 89 s each on 16 vCPUs (AMD EPYC).", "optB88-vdW single point on a slab in our DFT code, with a search for lower electronic states, 2 runs (64 to 77 atoms): 21 to 35 s each on 16 vCPUs (AMD EPYC).", "RPBE single point on a slab in our DFT code, with a search for lower electronic states, 2 runs (64 to 77 atoms): 18 to 86 s each on 16 vCPUs (AMD EPYC).", "searches for saddles and their ends with a learned potential, and not DFT (77 atoms): 23 s on one shared H100.", "rev-vdW-DF2 force constants of an adsorbate by finite differences in our DFT code, 3 runs (77 atoms): 208 to 266 s each on 16 vCPUs (AMD EPYC)."]}